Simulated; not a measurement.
{"formula": "Y2ScZrSb4", "space_group": "P2/m", "property": "electric field gradients and quadrupole couplings", "method": {"name": "r²SCAN+rVV10", "program": "dft", "known_error": "In our tests on 74 crystals, 83 quadrupole couplings of various elements lay typically 10% from the measured ones, and within 25% four times in five, though small ones can be far off."}, "notes": ["The gradients are for atoms at rest. Vzz is the tensor's principal value of largest size. A coupling is the size of eQVzz/h, for the isotope's tabulated quadrupole moment Q (Stone, IAEA, INDC(NDS)-0833, 2021). A site's number counts its element's sites in the structure's order.", "Spin–orbit coupling is left out, which can move the gradients at and beside Sb. In our tests it moved some heavy elements' by next to nothing, and Bi's in Bi₂Se₃ by over half."], "caution": "Some of these results are doubtful; see the notes after them.", "values": {"sites": {"Y1": {"Vzz_1e21_V_per_m2": 0.79, "asymmetry": 0.33}, "Y2": {"Vzz_1e21_V_per_m2": 0.82, "asymmetry": 0.56}, "Sc": {"Vzz_1e21_V_per_m2": 0.43, "asymmetry": 0.93, "isotope": "45Sc", "quadrupole_coupling_size_MHz": 2.3, "highest_NQR_line_MHz": 0.448}, "Zr": {"Vzz_1e21_V_per_m2": 1.21, "asymmetry": 0.24, "isotope": "91Zr", "quadrupole_coupling_size_MHz": 5.13, "highest_NQR_line_MHz": 1.52}, "Sb1": {"Vzz_1e21_V_per_m2": 0.17, "asymmetry": 0.58, "Vzz_axis": "along its bonds to Y and Zr", "isotope": "121Sb", "quadrupole_coupling_size_MHz": 2.18, "highest_NQR_line_MHz": 0.617}, "Sb2": {"Vzz_1e21_V_per_m2": -0.63, "asymmetry": 0.91, "Vzz_axis": "along its bonds to Sc and Y", "isotope": "121Sb", "quadrupole_coupling_size_MHz": 8.21, "highest_NQR_line_MHz": 2.2}}}, "structure": {"cell": {"a": 7.345, "b": 4.236, "c": 7.36, "beta": 109.28}, "sites": [["Y", "1a", 0, 0, 0], ["Y", "1e", 0.5, 0.5, 0], ["Sc", "1f", 0, 0.5, 0.5], ["Zr", "1g", 0.5, 0, 0.5], ["Sb", "2m", 0.2448, 0, 0.7349], ["Sb", "2n", 0.2544, 0.5, 0.2645]], "relaxed_in": "r²SCAN+rVV10", "starting_structure": "a calculated one from the Alexandria database"}, "ground_state": {"method": "r²SCAN+rVV10", "program": "dft", "energy_above_hull_meV_per_atom": 28, "magnetic_order": "none"}, "notes_on_the_results": {"notes": ["At Sb1, a coarser mesh of k-points changes the gradient by 13%.", "At Sb2, a coarser mesh of k-points changes the gradient by 10%.", "By Löwdin's projections, Sb1's p orbital along the axis of Vzz holds 1.32 electrons, and the two across it 1.34 each on average; Sb2's p orbital along the axis of Vzz holds 1.33 electrons, and the two across it 1.31 each on average. These counts move charge from anions to cations, so they compare only between sites with like neighbours, and to about 0.03 electron. In our tests an imbalance of under 0.2 electron followed the gradient poorly.", "At Y1, Y2, Sc and Zr, a coarser mesh of k-points may change the gradient by up to a quarter, or by 0.04 × 10²¹ V/m² where it is small.", "Where the asymmetry is near 1, Vzz's sign and axis say little."]}, "run_times": {"this_property": ["r²SCAN+rVV10 single point with electric field gradients, 2 runs (8 atoms): 19 s (864 k-points) and 31 s (1,760 k-points) on 16 vCPUs (AMD EPYC).", "r²SCAN+rVV10 single point (8 atoms, 384 k-points): 18 s on 16 vCPUs (AMD EPYC).", "Together these used 18 vCPU-minutes."]}}